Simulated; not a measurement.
{"material": "amorphous SiO₂/largely crystalline HfO₂ with an oxide layer of 75% Na and 25% Dy", "family": "dipole layers between amorphous silica and largely crystalline hafnia", "design": {"dopant": "Na", "codopant": "Dy", "share": 25}, "added_cations_1e14_per_cm2": {"Dy": 1.81, "Na": 5.44}, "method": "Learned potentials made this structure. NEP89 quenched the two films, and PET-MAD relaxed them, and then, with every mass set to 25 u, melted the middle of the stack at 5000 K, held it at 3200 K for 4.5 ps, cooled it to 1400 K in 9 ps and then to 100 K, and relaxed it. r²SCAN in our DFT code at 500 eV (PAW, Γ point, dipole correction) then relaxed it for up to 12 steps, towards 0.12 eV/Å. Atoms tagged 0 stayed where the potentials put them, and those tagged 2 moved as one body. The undoped stacks' and crystalline oxides' values were calculated beforehand in our DFT code, with the same PAW files. A threshold shift is the vacuum step of a blank, which is the same stack with a layer of HfO₂, less this stack's. The learned potential is poor for open 4f shells, so it melted Y in place of Dy, and only the DFT relaxation tells the two apart. There Dy is trivalent, with its 4f electrons held in the core, so their levels are left out of the gap.", "check_against_measurements": "This method missed its check: for six elements, differences between mean shifts were 0.32 V off, where 0.25 was allowed and predicting no change gives 0.44. That supports a large change's direction, and not its size. The other quantities are unchecked. Measured with Dy alone, in other stacks: about −0.25 V from a 1 nm cap, of which an unknown share reached the interface (Van Elshocht et al., Journal of Vacuum Science and Technology B 27, 209, 2009). No measured shift was compared for Na.", "limits": "There is no silicon channel, gate metal or fixed charge, and the layer was put at the interface by hand. The potentials have no explicit long-range electrostatics. PET-MAD's energies favour large dipoles more than r²SCAN's do, so it probably exaggerates differences between layers. The slab's free faces can set its gap. The melt's height is fixed by an assumed volume for each oxide, which the added thickness mostly repeats.", "note": "This is one small glass. Its step scatters from glass to glass by 0.6 to 1.2 V, depending on the layer, so only the mean of many is a prediction. A state's shares are as our DFT code divides it among the atoms, and another division would give other shares.", "caution": "Some of these results are doubtful; see the notes after them.", "zero_of_the_shifts": "The blank only adds HfO₂ to HfO₂, which should shift nothing, yet its vacuum step lies 0.26 ± 0.05 V from that of the stack with no layer, for an unknown cause. So the zero of these shifts is unsure by about that much, and those from the blank were mostly more negative than the measured ones.", "threshold_shift_of_all_cells_V": {"mean": -1.34, "standard_error": 0.082, "cells": 127, "mean_from_the_stack_with_no_layer": -1.087}, "r2SCAN": {"vacuum_step_hafnia_less_silica_eV": -0.207, "slab_gap_eV": 4.152, "highest_filled_state_shares": {"Si": 0.01, "O": 0.94, "Hf": 0.03, "Na": 0.01, "Dy": 0.01}, "lowest_empty_state_shares": {"Si": 0.2, "O": 0.6, "Hf": 0.03, "Na": 0.11, "Dy": 0.07}, "threshold_shift_V": -1.625, "largest_force_left_eV_per_angstrom": 0.153, "dopants": {"Dy": {"effective_coordination_number": 4.73, "oxygen_bond_angstrom": 2.242, "share_of_its_oxygens_on_Si": 0.4, "share_of_its_oxygens_on_Hf": 0.9}, "Na": {"effective_coordination_number": 3.73, "oxygen_bond_angstrom": 2.353, "share_of_its_oxygens_on_Si": 0.73, "share_of_its_oxygens_on_Hf": 0.41}}, "Si_O_Si_bridges": 44, "oxygens_on_one_Si": 9, "O_O_bonds": 0}, "structure_from_the_learned_potentials": {"cell_angstrom": [10.5, 10.5, 29.0], "elements": "Si O O O O Si O Si O O O O O O O O Si O O O O Si Si O Si Si Si Si O O O O O O O O O Si O O O Si Si O O O Si O Si Si Si Si O O Si O O O O O O O Si Si O O Si Si O Si O O Hf O O O Hf O O Hf O Hf Hf Hf O O O Hf Hf Hf O O O O O O O O O O O Hf O Hf Hf O O O Hf Hf O Hf O Hf O O O O O Hf Hf O O O O O Hf O O O O Hf Hf O Hf O O O O O O O Hf Hf Na O Dy O O Na O Na O Dy Na Na O Na", "tags": "11111001100110100000000001110111011111111100100110011011011010110000000121211111112121121212121212212222112111111121222221222111221221112222122211111111111111", "positions_angstrom": [[0.955, 9.062, 11.489], [7.079, 5.07, 12.279], [7.982, 0.164, 13.278], [1.438, 5.603, 10.12], [4.74, 3.834, 11.909], [8.188, 0.898, 7.106], [1.486, 5.811, 5.457], [3.9, 9.075, 11.966], [0.796, 5.924, 12.976], [5.612, 6.841, 7.454], [10.018, 4.666, 8.716], [8.341, 3.473, 10.383], [0.933, 1.935, 14.464], [2.063, 1.444, 8.077], [8.575, 9.477, 10.826], [3.98, 1.221, 6.128], [5.26, 0.381, 6.699], [0.76, 6.857, 7.772], [5.217, 0.581, 8.3], [10.128, 4.132, 6.21], [8.543, 2.496, 7.433], [6.962, 6.324, 8.252], [1.515, 7.2, 6.366], [6.756, 0.891, 6.294], [4.861, 9.972, 9.408], [0.29, 5.808, 11.388], [9.819, 2.771, 10.736], [7.484, 1.542, 14.055], [9.312, 0.175, 6.132], [1.224, 10.21, 10.32], [9.143, 5.968, 11.095], [3.908, 5.112, 17.485], [3.102, 7.544, 6.58], [10.377, 9.694, 12.579], [5.659, 4.422, 14.449], [2.318, 9.088, 12.391], [6.25, 9.376, 10.0], [10.262, 2.704, 15.342], [0.521, 7.584, 11.116], [0.024, 1.909, 9.492], [6.812, 5.599, 9.728], [5.945, 3.963, 12.897], [1.259, 4.335, 6.17], [4.125, 8.691, 8.715], [0.157, 3.948, 11.448], [7.865, 5.227, 7.387], [2.407, 1.551, 6.447], [1.912, 6.262, 15.41], [1.272, 5.185, 14.383], [0.943, 5.465, 8.593], [9.067, 4.085, 7.465], [7.749, 9.193, 9.431], [6.88, 2.592, 12.978], [0.387, 9.993, 7.996], [9.059, 10.49, 12.063], [8.74, 2.274, 14.862], [1.448, 0.438, 5.751], [9.426, 1.508, 11.695], [3.693, 1.712, 14.247], [7.754, 7.709, 8.685], [2.773, 2.899, 16.234], [8.077, 10.421, 8.451], [7.881, 4.968, 10.837], [2.416, 2.582, 14.674], [0.643, 8.482, 5.814], [5.111, 9.277, 6.375], [0.287, 9.986, 6.373], [4.492, 8.036, 7.258], [2.027, 2.975, 5.713], [0.948, 0.635, 8.997], [1.867, 4.512, 7.674], [2.375, 4.046, 13.941], [8.448, 9.684, 22.004], [6.001, 2.732, 19.838], [4.567, 9.678, 23.491], [8.71, 2.719, 19.95], [9.827, 0.935, 19.372], [5.493, 8.822, 15.818], [1.085, 8.043, 18.056], [2.192, 6.197, 18.192], [6.208, 4.21, 17.715], [4.843, 8.091, 19.483], [0.613, 0.923, 23.102], [2.446, 9.574, 17.804], [7.333, 0.936, 21.721], [8.699, 6.125, 19.887], [2.808, 9.716, 15.82], [5.865, 0.93, 23.115], [7.567, 6.023, 17.977], [3.205, 6.169, 22.01], [5.875, 9.726, 19.187], [1.758, 9.671, 23.529], [3.403, 0.899, 17.879], [4.568, 6.172, 23.492], [3.43, 6.124, 19.859], [1.76, 6.168, 23.529], [4.702, 9.776, 13.181], [7.013, 6.184, 23.543], [1.763, 2.669, 23.528], [0.712, 6.173, 19.656], [4.618, 4.428, 21.527], [0.616, 7.921, 23.106], [4.614, 0.926, 21.53], [0.615, 4.421, 23.105], [1.852, 2.359, 18.046], [8.768, 4.352, 17.917], [4.57, 2.68, 23.484], [0.958, 0.345, 18.35], [7.429, 2.687, 18.379], [9.915, 7.787, 19.34], [0.109, 2.377, 16.855], [4.853, 1.034, 19.294], [1.306, 4.409, 18.051], [10.203, 4.393, 19.421], [9.86, 0.935, 21.518], [6.814, 6.354, 16.188], [9.865, 7.929, 21.522], [4.618, 7.92, 21.532], [9.818, 9.684, 23.476], [5.864, 4.431, 23.117], [8.451, 6.184, 22.01], [3.726, 7.811, 17.769], [7.336, 7.932, 21.725], [7.013, 2.682, 23.537], [7.01, 9.682, 23.534], [8.681, 7.674, 17.805], [4.803, 4.498, 19.308], [5.818, 1.616, 17.58], [2.087, 0.921, 21.714], [9.819, 6.179, 23.483], [0.648, 2.577, 19.663], [8.449, 2.685, 22.006], [3.204, 9.672, 22.012], [8.44, 1.022, 17.984], [4.594, 10.337, 15.04], [9.115, 9.607, 19.896], [9.862, 4.432, 21.521], [2.091, 7.919, 21.72], [7.335, 4.438, 21.726], [2.087, 4.42, 21.715], [3.45, 2.864, 19.555], [9.821, 2.68, 23.478], [5.866, 7.928, 23.119], [3.203, 2.672, 22.007], [8.087, 5.056, 14.726], [4.017, 10.294, 10.748], [4.789, 6.795, 15.972], [4.434, 7.641, 11.63], [3.335, 9.568, 19.81], [3.583, 5.599, 11.198], [5.97, 6.392, 19.194], [6.592, 7.552, 11.899], [10.431, 4.332, 14.957], [4.996, 3.122, 16.128], [4.026, 1.767, 11.981], [7.316, 9.655, 17.317], [6.269, 1.19, 15.062], [1.332, 8.442, 14.539]]}, "structure_after_r2SCAN": {"cell_angstrom": [10.5, 10.5, 29.0], "elements": "Si O O O O Si O Si O O O O O O O O Si O O O O Si Si O Si Si Si Si O O O O O O O O O Si O O O Si Si O O O Si O Si Si Si Si O O Si O O O O O O O Si Si O O Si Si O Si O O Hf O O O Hf O O Hf O Hf Hf Hf O O O Hf Hf Hf O O O O O O O O O O O Hf O Hf Hf O O O Hf Hf O Hf O Hf O O O O O Hf Hf O O O O O Hf O O O O Hf Hf O Hf O O O O O O O Hf Hf Na O Dy O O Na O Na O Dy Na Na O Na", "tags": "11111001100110100000000001110111011111111100100110011011011010110000000121211111112121121212121212212222112111111121222221222111221221112222122211111111111111", "positions_angstrom": [[0.957, 9.044, 11.456], [7.05, 4.943, 12.198], [7.826, 0.025, 12.994], [1.441, 5.604, 10.111], [4.703, 3.858, 11.388], [8.188, 0.898, 7.106], [1.486, 5.811, 5.457], [3.915, 9.078, 11.977], [0.731, 5.825, 12.958], [5.612, 6.841, 7.454], [10.018, 4.666, 8.716], [8.331, 3.475, 10.278], [0.634, 1.649, 13.975], [2.063, 1.444, 8.077], [8.665, 9.417, 10.718], [3.98, 1.221, 6.128], [5.26, 0.381, 6.699], [0.76, 6.857, 7.772], [5.217, 0.581, 8.3], [10.128, 4.132, 6.21], [8.543, 2.496, 7.433], [6.962, 6.324, 8.252], [1.515, 7.2, 6.366], [6.756, 0.891, 6.294], [4.861, 9.972, 9.408], [0.263, 5.77, 11.35], [9.779, 2.764, 10.675], [7.24, 1.43, 13.669], [9.312, 0.175, 6.132], [1.225, 10.204, 10.302], [9.125, 5.942, 11.05], [3.697, 4.456, 16.986], [3.102, 7.544, 6.58], [10.364, 9.685, 12.521], [5.27, 4.268, 14.02], [2.319, 9.031, 12.33], [6.264, 9.415, 9.999], [10.03, 2.374, 14.972], [0.504, 7.552, 11.151], [0.024, 1.911, 9.454], [6.777, 5.574, 9.683], [5.78, 3.88, 12.519], [1.259, 4.335, 6.17], [4.125, 8.691, 8.715], [0.128, 3.926, 11.39], [7.865, 5.227, 7.387], [2.407, 1.551, 6.447], [1.826, 5.765, 15.336], [1.149, 4.822, 14.205], [0.943, 5.465, 8.593], [9.067, 4.085, 7.465], [7.741, 9.179, 9.408], [6.626, 2.442, 12.562], [0.387, 9.993, 7.996], [9.067, 10.451, 11.936], [8.484, 2.192, 14.447], [1.448, 0.438, 5.751], [9.366, 1.492, 11.613], [3.45, 1.353, 13.805], [7.754, 7.709, 8.685], [2.483, 2.325, 15.832], [8.077, 10.421, 8.451], [7.855, 4.963, 10.777], [2.155, 2.159, 14.249], [0.643, 8.482, 5.814], [5.111, 9.277, 6.375], [0.287, 9.986, 6.373], [4.492, 8.036, 7.258], [2.027, 2.975, 5.713], [0.948, 0.635, 8.997], [1.867, 4.512, 7.674], [2.206, 3.702, 13.659], [8.172, 9.006, 21.443], [5.75, 2.019, 19.228], [4.292, 9.0, 22.929], [8.404, 2.041, 19.348], [9.539, 0.272, 18.799], [5.429, 8.503, 15.505], [0.831, 7.401, 17.556], [1.937, 5.527, 17.608], [5.988, 3.602, 17.215], [4.617, 7.42, 18.964], [0.338, 0.245, 22.54], [2.181, 8.884, 17.327], [7.057, 0.258, 21.16], [8.437, 5.453, 19.341], [2.71, 9.007, 15.384], [5.589, 0.252, 22.554], [7.305, 5.355, 17.512], [2.93, 5.49, 21.449], [5.627, 9.066, 18.67], [1.483, 8.992, 22.967], [3.162, 0.189, 17.275], [4.292, 5.494, 22.931], [3.176, 5.458, 19.315], [1.484, 5.49, 22.968], [4.748, 9.694, 13.192], [6.737, 5.506, 22.981], [1.487, 1.991, 22.967], [0.445, 5.501, 19.088], [4.342, 3.75, 20.966], [0.34, 7.243, 22.544], [4.338, 0.248, 20.968], [0.339, 3.743, 22.543], [1.612, 1.68, 17.591], [8.513, 3.699, 17.34], [4.295, 2.002, 22.922], [0.698, -0.298, 17.803], [7.158, 1.994, 17.745], [9.68, 7.11, 18.804], [-0.171, 1.785, 16.414], [4.58, 0.366, 18.754], [1.09, 3.723, 17.585], [9.94, 3.717, 18.866], [9.585, 0.257, 20.956], [6.499, 5.908, 15.8], [9.589, 7.251, 20.96], [4.342, 7.242, 20.971], [9.542, 9.006, 22.914], [5.589, 3.752, 22.556], [8.175, 5.506, 21.449], [3.52, 7.159, 17.27], [7.06, 7.254, 21.163], [6.738, 2.004, 22.976], [6.735, 9.004, 22.973], [8.508, 6.944, 17.241], [4.556, 3.859, 18.793], [5.397, 0.964, 16.954], [1.811, 0.243, 21.152], [9.543, 5.501, 22.922], [0.364, 1.9, 19.168], [8.173, 2.007, 21.445], [2.928, 8.994, 21.45], [8.16, 0.339, 17.376], [4.461, 10.122, 15.155], [8.834, 8.939, 19.309], [9.587, 3.754, 20.96], [1.816, 7.241, 21.159], [7.06, 3.759, 21.165], [1.812, 3.742, 21.154], [3.185, 2.138, 19.05], [9.545, 2.002, 22.916], [5.591, 7.25, 22.558], [2.928, 1.994, 21.445], [8.007, 4.804, 14.37], [4.008, 10.284, 10.736], [4.553, 6.483, 15.41], [4.497, 7.663, 11.604], [3.085, 8.912, 19.265], [3.837, 5.765, 10.722], [5.731, 5.706, 18.768], [6.565, 8.382, 12.528], [10.296, 4.021, 14.734], [4.666, 2.872, 15.598], [3.866, 1.844, 11.634], [7.228, 8.866, 16.938], [6.065, 1.118, 14.68], [1.201, 7.917, 14.152]]}, "notes_on_the_results": {"known_limit": "Where our DFT code holds a lanthanide's 4f shell in the core, it uses pslibrary's PAW files with an added f projector. That projector was set by agreement with VASP, so a repeat in VASP isn't wholly independent. "}, "run_times": ["melt and quench of 2 cells with the learned potential PET-MAD, 64 runs (158 atoms): 2,603 to 5,170 s each on 4 vCPUs (AMD EPYC, Intel Xeon).", "r²SCAN relaxation in our DFT code, 127 runs (158 atoms): 119 to 779 s each on 16 vCPUs (AMD EPYC, Intel Xeon).", "HSE06 single point in our DFT code, 4 runs (158 atoms): 431 to 1,361 s each on 16 vCPUs (AMD EPYC, Intel Xeon)."]}